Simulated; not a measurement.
{"formula": "Au2GaSn", "space_group": "Pmmn", "property": "plasma frequency and Fermi velocity", "method": {"name": "r²SCAN", "program": "The DFT code and BoltzTraP2 26.3.1", "known_error": "In our tests on 28 metals, its plasma frequencies missed the measured ones by 13% in the median and were mostly too high, most of all in the magnets Fe and FeSn, at 1.7 and 2.6 times the measured."}, "notes": ["BoltzTraP2 interpolated the bands from 540 irreducible k-points. The sums over the Fermi surface are at 300 K, without spin–orbit coupling. The plasma frequency is Drude's, unscreened. All electrons are taken to have one mean free path λ, which isn't calculated. Correlations that make electrons heavier are left out."], "structure": {"origin_choice": 2, "cell": {"a": 4.12, "b": 5.641, "c": 7.146}, "sites": [["Au", "4e", 0.25, 0.5038, 0.2289], ["Ga", "2a", 0.25, 0.25, 0.9169], ["Sn", "2b", 0.25, 0.75, 0.5845]], "relaxed_in": "r²SCAN", "starting_structure": "a calculated one from the Alexandria database"}, "values": {"plasma_frequency_eV": 6.54, "rms_fermi_velocity_1e5_m_per_s": 10.7, "resistivity_times_mean_free_path_1e-16_ohm_m2": 13.0, "lowest_plasma_frequency_eV": 5.98, "highest_plasma_frequency_eV": 6.9, "resistivity_times_mean_free_path_along_best_axis_1e-16_ohm_m2": 11.6, "resistivity_times_mean_free_path_along_worst_axis_1e-16_ohm_m2": 14.7}, "ground_state": {"method": "r²SCAN", "program": "dft", "energy_above_hull_meV_per_atom": 23, "magnetic_order": "none"}, "notes_on_the_results": {"notes": ["The plasma frequency is 6.90 eV along a, 6.70 along c and 5.98 along b, with a root mean square of 6.54. On their own k-mesh, these sums have 0.30 states per eV and atom at the Fermi level.", "The resistivity times λ is 11.6 × 10⁻¹⁶ Ω m² along a, 13.0 along c and 14.7 along b, with a harmonic mean of 13.0."]}, "run_times": {"this_property": ["r²SCAN single point with band energies (8 atoms, 280 k-points, bands at 90 k-points): 20 s on 4 vCPUs (AMD EPYC).", "r²SCAN single point with band energies, 4 runs (8 atoms, 280 k-points): from 10 s (bands at 220 k-points) to 13 s (bands at 320 k-points) on 16 vCPUs (AMD EPYC), summing to 48 s.", "BoltzTraP2, band interpolation and Boltzmann transport, 3 runs (8 atoms, 6 bands): from 12 s (540 irreducible k-points) to 15 s (220 irreducible k-points) on 4 vCPUs (Intel Xeon), summing to 41 s.", "Together these used 17 vCPU-minutes."]}}